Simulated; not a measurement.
{"formula": "NaSnN", "space_group": "P6_3mc", "property": "lattice thermal conductivity", "of": {"temperature_K": 600}, "method": {"name": "the phonons' Boltzmann equation with three-phonon, four-phonon and isotope scattering, and wave-like tunnelling between branches, on forces from r²SCAN+rVV10", "program": "The DFT code, phono3py 4.13 and FourPhonon 1.3, with our own scripts for the force constants", "known_error": "In our test of r²SCAN+rVV10 near 300 K on 14 crystals of layers or chains, and none of molecules, it was typically a factor of 1.4 from the measured value, and mostly too high."}, "notes": ["The conductivity is a mean over directions, for the perfect lattice as it is at 0 K, whether or not that survives to this temperature.", "The force constants were fitted to the forces in 124 randomly displaced supercells, with Born charges found by perturbation theory with r²SCAN.", "Across weak bonds the value is the least sure: in three layered crystals, other random supercells moved it by 11 to 24%, and the ratio of the best direction to the worst by up to 37%.", "The strongest bonds set the cubic forces' share, which says little of a loosely held atom.", "The carriers' medians are weighted by the heat that each mode carries, and that of the free path needn't be the product of the other two. These medians follow whichever modes still carry the heat, so more scattering can raise them.", "The carriers' speed along a direction is only its part that way, and the figures that name no direction are of the mean.", "Branches are counted from the lowest at each wavevector.", "The phonons' mesh has 1,805 wavevectors, and a listed mode's share of the heat is that of all its equivalent wavevectors together. The modes nearest Γ also stand for the longer waves that the mesh misses, so their shares, and those of the lowest frequencies, depend on the mesh. The four-phonon rates are sampled at random, so the lifetime and share of a mode that is scattered mostly that way can be far off.", "Tunnelling between branches is in the conductivity, and is left out of the shares of the heat and of the medians.", "The grains' walls are taken to scatter every phonon. The values by axis within one grain include tunnelling.", "Wavevectors q are in the reciprocal axes of the conventional cell.", "The values leave out spin–orbit coupling.", "The remaining notes are on the crystal's structure and ground state.", "One of its competing phases is an azide, and r²SCAN makes azides too stable beside N₂. So an azide can seem stable though the real one would release energy by giving off N₂.", "The gap in r²SCAN+rVV10 is typically 20 to 30% too narrow, by our tests."], "caution": "Some of these results are doubtful; see the notes after them.", "values": {"conductivity_W_per_m_K": 6.9, "conductivity_by_axis_W_per_m_K": {"a": 9.3, "b": 9.3, "c": 2.1}, "isotopically_pure_conductivity_W_per_m_K": 7.2, "conductivity_in_100_nm_grains_W_per_m_K": 5.4, "conductivity_by_axis_within_one_100_nm_grain_W_per_m_K": {"a": 7.4, "b": 7.4, "c": 1.3}, "frequency_below_which_heat_is_carried_in_100_nm_grains_cm-1": {"50%": 105, "90%": 165}, "percent_of_heat_by_the_lowest_three_branches_in_100_nm_grains": 44, "lattice_thermal_diffusivity_mm2_per_s": 3.0, "isochoric_heat_capacity_MJ_per_m3_K": 2.31, "heat_carriers": {"median_free_path_nm": 20, "median_speed_km_per_s": 2.8, "median_lifetime_ps": 6.1, "percent_of_heat_capacity_that_carries_half_the_heat": 3.2}, "heat_carriers_along_the_best_direction": {"median_speed_km_per_s": 2.3, "median_lifetime_ps": 5.9, "percent_of_heat_capacity_that_carries_half_the_heat": 2.3}, "heat_carriers_along_the_worst_direction": {"median_speed_km_per_s": 2.5, "median_lifetime_ps": 13, "percent_of_heat_capacity_that_carries_half_the_heat": 0.19}, "frequency_below_which_heat_is_carried_cm-1": {"50%": 94, "90%": 157}, "percent_of_heat_by_frequency_cm-1": {"0 to 40": 21, "40 to 60": 8, "60 to 80": 13, "80 to 100": 10, "100 to 120": 19, "120 to 140": 15, "140 to 160": 5, "160 to 180": 4, "180 to 200": 2, "over 200": 3}, "percent_of_heat_by_branch": {"1": 14, "2": 17, "3": 19, "4": 13, "5": 15, "6": 11, "7 to 18": 12}, "modes_that_carry_the_most_heat": [{"branch": 3, "at": "q = (1/19, 0, 0)", "equivalent_wavevectors": 6, "frequency_cm-1": 36, "speed_km_per_s": 5.7, "lifetime_ps": 31, "percent_of_heat": 3.6}, {"branch": 2, "at": "q = (1/19, 0, 1/5)", "equivalent_wavevectors": 12, "frequency_cm-1": 27, "speed_km_per_s": 3.3, "lifetime_ps": 43, "percent_of_heat": 2.8}, {"branch": 3, "at": "q = (1/19, 0, 1/5)", "equivalent_wavevectors": 12, "frequency_cm-1": 39, "speed_km_per_s": 5.0, "lifetime_ps": 16, "percent_of_heat": 2.6}, {"branch": 2, "at": "q = (1/19, 0, 0)", "equivalent_wavevectors": 6, "frequency_cm-1": 21, "speed_km_per_s": 3.4, "lifetime_ps": 58, "percent_of_heat": 2.3}, {"branch": 1, "at": "q = (1/19, 0, 1/5)", "equivalent_wavevectors": 12, "frequency_cm-1": 24, "speed_km_per_s": 3.1, "lifetime_ps": 32, "percent_of_heat": 1.9}, {"branch": 4, "at": "q = (1/19, 1/19, 1/5)", "equivalent_wavevectors": 12, "frequency_cm-1": 62, "speed_km_per_s": 5.1, "lifetime_ps": 9.8, "percent_of_heat": 1.3}, {"branch": 3, "at": "q = (0, 0, 1/5)", "equivalent_wavevectors": 2, "frequency_cm-1": 27, "speed_km_per_s": 4.3, "lifetime_ps": 55, "percent_of_heat": 1.3}, {"branch": 3, "at": "q = (1/19, 0, 2/5)", "equivalent_wavevectors": 12, "frequency_cm-1": 40, "speed_km_per_s": 3.9, "lifetime_ps": 17, "percent_of_heat": 1.3}], "heat_capacity_weighted_anharmonic_linewidth_percent_of_frequency": 3.0, "that_linewidth_without_four_phonon_scattering_percent": 1.9, "cubic_forces_at_classical_thermal_displacements_percent_of_harmonic": 27, "four_phonon_percent_of_heat_carrying_phonons_scattering": 21, "tunnelling_percent_of_conductivity": 2}, "structure": {"cell": {"a": 3.32, "c": 10.806}, "sites": [["Na", "2b", "1/3", "2/3", 0], ["Sn", "2a", 0, 0, 0.2443], ["N", "2b", "1/3", "2/3", 0.6456]], "relaxed_in": "r²SCAN+rVV10", "starting_structure": "a measured one from the Crystallography Open Database"}, "ground_state": {"method": "r²SCAN+rVV10", "program": "dft", "energy_above_hull_meV_per_atom": 0, "magnetic_order": "none"}, "notes_on_the_results": {"notes": ["The conductivity would be 44% higher without four-phonon scattering, and 4% lower in the relaxation-time approximation. The rise without four-phonon scattering is more than those collisions' share suggests, partly since it rests on modes with little other scattering, which are sampled coarsely.", "Our own correction for the longest sound waves, which phono3py's mesh samples poorly, gives 7% of the conductivity.", "By the fitted force constants, the lowest optical mode at Γ is 39 cm⁻¹, moving the atoms mostly perpendicular to c, with 82% of its kinetic energy on Sn; and the lowest mode of the waves that double the cell, at A, is 27 cm⁻¹, moving the atoms mostly perpendicular to c, with 79% of its kinetic energy on Sn and 12% on Na. Under 40 cm⁻¹ the fit can be off by tens of cm⁻¹, and can hide a weak instability. A mode can be low because its atoms are heavy, so these shares needn't show which atom is held most loosely.", "A separate calculation of its harmonic spectrum, by frozen waves, found no imaginary mode at its own wavevectors."]}, "run_times": {"this_property": ["Drawing of randomly displaced supercells: 1 s on 4 vCPUs (Intel Xeon).", "r²SCAN+rVV10 single point, 90 runs: from 10 s (18 atoms, 18 k-points) to 22 s (30 atoms, 12 k-points) on 4 vCPUs (AMD EPYC), summing to 24 min.", "r²SCAN+rVV10 single point, 38 runs: from 4 s (24 atoms, 20 k-points) to 13 s (30 atoms, 20 k-points) on 16 vCPUs (AMD EPYC), summing to 5.4 min.", "r²SCAN DFPT permittivity and Born charges with their ground state (6 atoms, 192 k-points, further k-points of its own for the field's response): 26 s on 4 vCPUs (AMD EPYC).", "phono3py and FourPhonon, phonon Boltzmann transport with three-phonon scattering and randomly sampled four-phonon processes, after a fit of force constants to given forces (6 atoms, 1,805 three-phonon q-points): 3.0 min on 16 vCPUs (AMD EPYC).", "Together these used 3.9 vCPU-hours."]}}